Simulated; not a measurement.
{"material": "amorphous Hf₅₀Al₃₉Si₁₁ oxide", "nominal_atomic_percent": {"Al": 13.9, "Hf": 17.83, "O": 64.35, "Si": 3.92}, "how_its_cells_were_made": "The learned potential PET-MAD-S 1.6 cooled 6 melts of about 101 atoms (starting temperature 3700 to 4300 K) at 82 to 94 K/ps, with its pressure corrected to DFT's, to 45% of their starting temperature, and then to 300 K in a few ps. VASP, in r²SCAN+rVV10 without spin, then relaxed each glass's atoms and volume at 0 K. Springs kept the hot anions from pairing. So fast a quench leaves more disorder than a real glass has, and the composition may really crystallise or unmix.", "cell": "Number 4 of 6. One cell's values scatter about the glass's.", "atoms_in_the_cell": {"Al": 14, "Hf": 18, "O": 65, "Si": 4}, "structure": {"method": "A learned potential's quench, last relaxed in r²SCAN+rVV10 by our DFT code.", "cubic_cell_side_angstrom": 10.71, "positions_angstrom": {"Al": [[4.02, 4.0, 5.13], [8.72, 5.0, 7.11], [8.03, 2.33, 8.39], [3.4, 0.32, 5.54], [9.49, 3.36, 1.51], [9.79, 10.57, 3.94], [10.65, 8.66, 1.23], [7.14, 9.96, 7.45], [9.04, 7.9, 6.25], [6.58, 4.45, 1.99], [9.71, 0.65, 10.65], [4.45, 9.22, 7.63], [6.67, 9.04, 0.36], [4.43, 1.74, 3.16]], "Hf": [[8.75, 3.3, 4.69], [1.53, 4.14, 3.17], [5.25, 7.22, 2.11], [3.38, 7.48, 5.13], [9.33, 8.0, 9.24], [3.72, 3.94, 1.09], [6.15, 1.88, 6.17], [0.48, 2.63, 8.93], [1.14, 5.05, 6.32], [1.04, 5.48, 10.54], [7.22, 1.38, 2.29], [6.31, 6.11, 5.04], [3.25, 8.61, 10.66], [5.52, 0.94, 9.54], [2.53, 1.21, 0.32], [2.26, 9.73, 2.96], [3.8, 3.71, 8.53], [6.56, 9.45, 4.05]], "O": [[6.76, 8.57, 2.1], [1.58, 8.28, 4.36], [10.07, 4.15, 6.35], [8.18, 10.52, 3.27], [0.56, 1.78, 7.15], [0.28, 10.21, 2.73], [1.81, 5.61, 4.51], [7.24, 2.04, 4.33], [10.51, 7.13, 0.05], [5.14, 8.07, 0.21], [7.64, 8.04, 10.09], [2.4, 2.26, 9.11], [2.14, 6.87, 6.9], [7.4, 4.77, 0.44], [6.67, 5.8, 3.16], [3.43, 8.16, 2.12], [0.67, 1.12, 10.46], [4.29, 5.74, 4.77], [10.01, 1.45, 4.79], [7.48, 7.83, 5.32], [5.28, 7.81, 4.05], [3.06, 4.17, 6.69], [5.65, 0.34, 3.1], [7.99, 3.47, 2.54], [5.04, 5.35, 1.42], [10.44, 3.91, 0.13], [8.01, 2.66, 6.62], [8.64, 9.15, 7.54], [5.84, 9.59, 8.63], [4.31, 2.36, 10.62], [7.06, 0.89, 8.05], [2.96, 4.66, 10.13], [5.58, 2.8, 2.13], [1.32, 3.16, 5.06], [9.38, 1.62, 9.18], [10.29, 3.71, 3.09], [3.53, 3.51, 3.42], [1.72, 0.55, 5.06], [9.86, 9.1, 4.96], [8.95, 6.65, 7.65], [10.38, 7.65, 2.69], [2.04, 2.83, 1.47], [5.05, 2.3, 7.93], [5.49, 4.74, 9.13], [2.99, 8.89, 8.52], [5.68, 3.9, 5.67], [0.87, 4.66, 8.51], [1.96, 5.39, 1.63], [7.98, 5.06, 5.49], [3.18, 0.71, 2.33], [4.06, 0.09, 7.07], [4.65, 7.86, 6.58], [0.39, 8.37, 8.18], [3.65, 9.6, 4.54], [8.12, 4.23, 8.6], [2.19, 7.05, 9.7], [4.33, 1.74, 4.97], [9.06, 1.62, 1.26], [10.32, 6.78, 5.42], [6.57, 10.45, 5.83], [3.87, 10.52, 10.34], [9.67, 9.63, 0.07], [1.63, 9.35, 0.89], [6.68, 0.14, 0.39], [6.89, 2.58, 9.85]], "Si": [[0.02, 7.84, 4.25], [6.88, 4.23, 9.74], [0.74, 1.73, 5.58], [1.85, 7.76, 8.24]]}}, "density": {"method": "The volume that VASP's r²SCAN+rVV10 gave after the learned potential's quench.", "known_error": "It was 4% from the measured density (root mean square) in 45 oxide glasses and dense films.", "g_per_cm3": 6.41}, "thermal_conductivity": {"method": "Calculated by the harmonic theory of Allen and Feldman, in r²SCAN+rVV10 without spin, by our plane-wave PAW DFT code. That relaxed the cell's atoms again at its volume, to 0.003 eV/Å, and found its force constants by perturbation theory, at 500 eV and Γ. They were interpolated to 4×4×4 wavevectors, with the long-ranged forces of the Born charges. A mode's diffusivity sums its couplings to the others by the heat flux, and we gave that sum's delta function a Gaussian's standard deviation of 1.3 meV, which is four spacings of the lower half of the modes. The modes have Bose–Einstein statistics, and the structure is frozen at every temperature. Anharmonicity, the long free paths of sound waves, any electrons' heat and a film's interfaces are left out.", "known_error": "It usually reads low, and it failed its check on films. For about 55 bulk oxide glasses at room temperature, it gave a median 0.8 of the measured value, and 0.65 to 1.1 for eight in ten. About a quarter of those were measured as diffusivities, which we multiplied by our own heat capacities. For 19 oxide and nitride films the median was 0.8 too, but that range was 0.5 to 1.6, and it predicted the changes between one laboratory's films no better than assuming none. In–Zn and In–Ga–Zn oxides read 0.45 to 0.75, and no oxide of Hf or Zr could be checked. Other temperatures are nearly unchecked, and the cold values can be much lower still, as Si₃N₄'s was at 100 K.", "at_300_k_w_per_m_k": 0.776, "along_x_y_and_z_at_300_k_w_per_m_k": [0.797, 0.727, 0.804], "by_temperature_w_per_m_k": {"100 K": 0.348, "150 K": 0.5, "200 K": 0.62, "250 K": 0.71, "300 K": 0.776, "400 K": 0.862, "500 K": 0.912, "600 K": 0.942}}, "dielectric_response": {"method": "Perturbation theory in r²SCAN+rVV10 by our DFT code, on a shifted 2×2×2 mesh, with the ions' part from the harmonic modes at Γ. One soft mode can dominate that part in a cell.", "known_error": "These weren't themselves checked against measurements. In 356 oxide cells both constants were a median 2% above those of a method in VASP, whose static constant erred by about 25% against measured oxides. That one was 1.6 to 1.8 times too high for five of nine films with much La or Zr, and only 0.4 to 0.6 of the four highest measured constants, those of Nb₂O₅, SrTa₂O₆, LaLuO₃ and a bismuth borate.", "electronic_dielectric_constant": 3.49, "static_dielectric_constant": 13.6, "mean_born_charges_e": {"Al": 2.92, "Hf": 4.71, "O": -2.14, "Si": 3.33}}, "run_times": ["r²SCAN+rVV10 relaxation, perturbation theory with a field and Allen–Feldman sums in our DFT code (101 atoms): 666 s on 16 vCPUs (AMD EPYC)."]}